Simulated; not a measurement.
{"property": "binding of a point defect to a dislocation", "host": "Ge", "host_structure": "diamond-cubic", "dislocation": "30° Shockley partial", "burgers_vector": "1/6⟨112⟩, 2.32 Å long", "line": "⟨110⟩", "glide_plane": "{111}", "form": "glide set, with its core atoms paired along the line", "defect": "Au in place of Ge", "series": ["Substitutes for Ge, and its vacancy, at the 30° Shockley partial in Ge, by defect", "Au in place of Ge at the dislocations of Ge, by dislocation", "Substitutional Au at the 30° Shockley partial in diamond-cubic elements, by host"], "definition": "The defect's energy in the perfect crystal less that at its best place found at the core, each over the same cell without it, so that a positive value means attraction. The defect is defined by the atoms added and removed, and may take any shape. The main value has the Fermi level at the middle of each method's own gap, and on each side the charge that HSE06 makes stable there, among those found. The cores' own bands keep their filling.", "cell": "A periodic cell of 576 atoms, 16.1 Å long along the line, has two straight dislocations of opposite sign, joined by a ribbon of intrinsic stacking fault. Each lies 19 Å from the nearest other, and the cell was strained to cancel its mean stress, except along the line. One dislocation takes the defect.", "method": "Plane-wave PAW DFT in our DFT code, at 0 K, with no vibrations or spin–orbit coupling. Every run has a cutoff of 330 eV (the middle of its fade, and below the program's default for many elements), with our DFT code's larger frozen core for Ge, and Gaussian smearing of 0.01 eV. r²SCAN relaxed the structures, at its own lattice. The values in HSE06 and a dielectric-dependent r²SCAN hybrid (5.6% exact exchange, which is 1/ε∞ in r²SCAN) are single points on those. Each supercell's energy follows our DFT code's search for lower electronic states, magnetic ones included. The reference is a perfect supercell of 576 atoms with the same length along the line. Forces are under 0.02 eV/Å, at the k-point (¼, ¼, ¼). Charged cells have Kumagai and Oba's correction, with r²SCAN's static permittivity (a mean of 17.7), and the two cells are aligned by the potential at the atoms farthest from the cores. A charge counts only where our own test finds its carriers bound to the defect, and not spread through the cell or along a core. A carrier that only a hybrid's own relaxation would trap is missed.", "search": "At the core the learned potential PET-MAD made 79 relaxations, from unlike sites and from random leaps. At each charge of the main search another learned potential relaxed 59 starts. DFT relaxed 16 structures: the lowest of those and some sites picked for their strain or bonding, and at other charges its own lowest and some with a bond opened. The perfect crystal was searched likewise, with 10 in DFT.", "known_errors": "This kind of calculation missed its small check against measurements. In Si, r²SCAN binds neutral O 44% and neutral B 90% more strongly than measured, and neutral Au 53% more weakly, though measurements average over sites. A weaker check of sites, mostly against images of nitride alloys, passed with 9 of 10: in eight cases in GaN, AlN and diamond (four from one experiment) r²SCAN puts the solute on the observed side of the core, as its size alone would, and in GaN it picks the dislocation that gathers more Al, but not the one that gathers more Mg. Binding energies in other hosts, and the charge levels, are unchecked. In 15 repeats, a cell with 1.8 times the atoms changed r²SCAN's binding by 0.025 eV (3%) on average, and by up to 0.08 eV (20%) for a charged dopant in GaAs. In 5, a longer line changed it by 0.016 eV (1%) on average. In 29 random cases, two searches from different seeds, one twice as wide and neither with exchanges of atoms, gave main values within 0.05 eV in 25. For a vacancy and an interstitial in SiC they differed by 0.6 and 0.7 eV (19 and 66%). In 6 cases the energy at some charge differed by over 0.1 eV, so the other charges and the levels are less sure. On 67 bindings in 14 semiconductors, r²SCAN in VASP differed by 0.024 eV (2%) on average, and at most by 0.18 eV (43%), for Cu in InP. That leaves out five in which VASP ended in another spin state, and those in which it gave no value. In 58 tests of r²SCAN, PBEsol and RPBE on small cells, these settings gave forces within 0.5% of those at 600 eV with the default cores.", "doubts": ["Some of these results are doubtful; see the notes after them."], "charge": {"at_the_core": -1, "in_the_perfect_crystal": -1}, "binding_energy_eV": {"r²SCAN": 1.32, "HSE06": 1.45, "dielectric-dependent r²SCAN hybrid": 1.38}, "agreement": "All find attraction. They span 0.13 eV, or 9% of their mean size.", "by_charge": {"+3": {"r²SCAN at the core": "leaves holes in a band", "r²SCAN in the perfect crystal": "leaves holes in a band"}, "+2": {"r²SCAN at the core": "not calculated", "r²SCAN in the perfect crystal": "4 Ge at 2.47–2.48 Å, 1.0 μB, and metastable, as freeing carriers to a band gains 0.11 eV"}, "+1": {"r²SCAN at the core": "4 Ge at 2.47–2.55 Å, 0.0 μB, but not stable while the clean core is neutral, so the core itself may hold these carriers", "r²SCAN in the perfect crystal": "4 Ge at 2.46–2.48 Å, 0.0 μB"}, "0": {"r²SCAN at the core": "4 Ge at 2.46–2.55 Å, 1.0 μB, but not stable while the clean core is neutral, so the core itself may hold these carriers", "r²SCAN in the perfect crystal": "4 Ge at 2.46–2.47 Å, 1.0 μB"}, "−1": {"r²SCAN at the core": "4 Ge at 2.47–2.49 Å, 0.0 μB", "r²SCAN in the perfect crystal": "4 Ge at 2.45 Å, 0.0 μB", "binding_eV": {"r²SCAN": 1.32, "HSE06": 1.45}}, "−2": {"r²SCAN at the core": "not calculated", "r²SCAN in the perfect crystal": "4 Ge at 2.43–2.44 Å, 1.0 μB, and metastable, as freeing carriers to a band gains 0.09 eV"}, "−3": {"r²SCAN at the core": "not calculated", "r²SCAN in the perfect crystal": "4 Ge at 2.41 Å, 0.0 μB, and metastable, as freeing carriers to a band gains 0.33 eV"}}, "charge_levels": {"about": "Transitions between the charges that count, in eV above the perfect crystal's valence edge, so with no shallow, hydrogen-like ones. HSE06 has only the charges that r²SCAN makes stable in or near its gap, at the core or in the crystal. The core's are given only within the window in which the clean core stays neutral, as judged by the clean array's bands and by opening a bond to trap two carriers.", "r²SCAN": {"crystal's_gap": 0.34, "in_the_perfect_crystal": {"+1/0": 0.05, "0/−1": 0.14}, "window": [0.09, 0.23], "at_the_core": "none found", "binding_eV_with_the_Fermi_level_at_the_window's_ends": [1.27, 1.32]}, "HSE06": {"crystal's_gap": 0.77, "in_the_perfect_crystal": {"+1/0": 0.11, "0/−1": 0.22, "−1/−2": 0.61, "−2/−3": 0.77}, "window": [0.11, 0.61], "at_the_core": "none found", "binding_eV_with_the_Fermi_level_at_the_window's_ends": [1.34, 1.45]}}, "by_place": {"about": "r²SCAN's binding at each unlike place that it relaxed, with the charge −1 there and in the perfect crystal.", "columns": ["x from the core's middle (Å)", "y", "the clean site's volume (% over the crystal's)", "nearest atoms", "binding (eV)"], "rows": [[2.1, 0.0, 8.5, "4 Ge at 2.47–2.49 Å", 1.32], [-1.9, 0.0, 8.5, "4 Ge at 2.47–2.49 Å", 1.18], [1.9, -2.5, 5.8, "4 Ge at 2.47–2.51 Å", 1.01], [0.0, 0.9, 1.7, "4 Ge at 2.45–2.52 Å", 0.55], [11.1, -9.1, 0.1, "4 Ge at 2.44–2.45 Å", 0.04, "between the dislocations"], [-1.1, 4.2, -4.8, "4 Ge at 2.42–2.46 Å", 0.04]]}, "structures_in_r²SCAN": {"about": "Of the main states. Atoms are given in Å from the guest, with z along the line, and at the core y normal to {111}. The crystal's nearest neighbours are 2.46 Å apart. A Löwdin charge depends on its basis, and suits only a comparison of the two places.", "clean_core": {"period_ang": 8.03, "in_8.03_ang_of_line": {"rings_of_3_4_5_or_7_atoms": {"5": 3}, "atoms_without_their_four_usual_neighbours": {}}, "shortest_and_longest_bonds_ang": {"Ge–Ge": [2.41, 2.57]}, "least_and_greatest_bond_angle_deg": [90, 126]}, "at_the_core": {"ang_from_the_core's_middle": 2.1, "side": "level with its middle", "clean_site's_Voronoi_volume_percent_over_the_crystal's": 8.5, "clean_site's_neighbours": {"Ge": 4}, "electron's_potential_energy_at_the_clean_site_over_the_far_atoms'_eV": -0.02, "nearest_atoms": "4 Ge at 2.47–2.49 Å", "ang_off_its_site": 0.03, "host_atoms_that_moved_over_0.3_bonds": 0, "Lowdin_charge_e": 0.69, "moment_added_to_the_cell_muB": 0.0, "charge_correction_eV": 0.04, "atoms": ["Au 0.00 0.00 0.00", "Ge 1.30 0.69 -1.99", "Ge -0.38 -2.34 -0.69", "Ge -1.98 0.88 1.20", "Ge 1.28 0.98 1.90", "Ge 0.88 -3.20 1.35", "Ge -1.98 3.25 0.40", "Ge 0.17 0.01 3.89", "Ge 3.51 0.00 1.76", "Ge 1.40 3.20 -1.90", "Ge 0.23 -0.06 -4.11", "Ge 0.30 4.11 0.14", "Ge -0.20 -2.42 3.44", "Ge 3.58 -0.05 -2.24", "Ge -4.17 -0.02 0.70", "Ge 1.45 3.39 2.15", "Ge 0.92 -3.33 -2.54", "Ge -2.66 -3.27 -0.96", "Ge -2.00 1.03 3.71", "Ge 3.27 -2.47 1.54"]}, "in_the_perfect_crystal": {"nearest_atoms": "4 Ge at 2.45 Å", "ang_off_its_site": 0.02, "host_atoms_that_moved_over_0.3_bonds": 0, "Lowdin_charge_e": 0.72, "moment_added_to_the_cell_muB": 0.0, "charge_correction_eV": 0.05, "atoms": ["Au 0.00 0.00 0.00", "Ge -2.24 -0.98 0.00", "Ge 0.19 2.44 0.00", "Ge 1.07 -0.75 -2.07", "Ge 1.07 -0.75 2.08", "Ge -1.08 3.24 1.97", "Ge -1.08 3.24 -1.97", "Ge -3.41 -0.06 -1.97", "Ge -3.42 -0.06 1.97", "Ge 1.15 -3.22 -2.01", "Ge 1.15 -3.22 2.02", "Ge 3.42 -0.01 2.02", "Ge 3.42 0.00 -2.02", "Ge 0.02 -0.01 -4.11", "Ge 0.02 -0.01 4.11", "Ge -2.37 -3.39 0.00", "Ge 2.41 3.36 0.00"]}}, "notes_on_the_results": {"doubts": ["Our DFT code warned of gap_may_close in HSE06 and the dielectric-dependent r²SCAN hybrid."]}, "run_times": ["r²SCAN relaxation of the host alone in the dipole's cell, with a search for lower electronic states, in our DFT code (576 atoms): 397 s on 32 vCPUs (AMD EPYC).", "a search of a defect's sites and shapes, with the learned potential PET-MAD, 2 runs (576 atoms): 225 to 263 s each on 16 vCPUs (AMD EPYC).", "r²SCAN relaxation of the defect in the dipole's cell, with a search for lower electronic states, in our DFT code, 16 runs (576 atoms): 36 to 58 s each on one H100.", "relaxations with a learned potential, and not DFT, 11 runs (576 atoms): 3 to 17 s each on one shared H100.", "HSE06 single point of the defect in the dipole's cell, with a search for lower electronic states, in our DFT code, 2 runs (576 atoms): 57 to 510 s each on one H100.", "HSE06 single point of the host alone in the dipole's cell, with a search for lower electronic states, in our DFT code (576 atoms): 48 s on one H200.", "r²SCAN relaxation of carriers that the clean core traps, in the dipole's cell, with a search for lower electronic states, in our DFT code, 2 runs (576 atoms): 408 to 462 s each on 32 vCPUs (AMD EPYC).", "dielectric-dependent r²SCAN hybrid single point of the defect in the dipole's cell, with a search for lower electronic states, in our DFT code (576 atoms): 70 s on one H100.", "dielectric-dependent r²SCAN hybrid single point of the host alone in the dipole's cell, with a search for lower electronic states, in our DFT code (576 atoms): 66 s on one H200.", "r²SCAN relaxation of the host alone in the perfect supercell, with a search for lower electronic states, in our DFT code (576 atoms): 359 s on 32 vCPUs (AMD EPYC).", "r²SCAN relaxation of the defect in the perfect supercell, with a search for lower electronic states, in our DFT code, 10 runs (576 atoms): 40 to 58 s each on one H100.", "HSE06 single point of the defect in the perfect supercell, with a search for lower electronic states, in our DFT code, 6 runs (576 atoms): 57 to 80 s each on one H100.", "HSE06 single point of the host alone in the perfect supercell, with a search for lower electronic states, in our DFT code (576 atoms): 46 s on one H200.", "dielectric-dependent r²SCAN hybrid single point of the defect in the perfect supercell, with a search for lower electronic states, in our DFT code (576 atoms): 69 s on one H100.", "dielectric-dependent r²SCAN hybrid single point of the host alone in the perfect supercell, with a search for lower electronic states, in our DFT code (576 atoms): 62 s on one H200."]}